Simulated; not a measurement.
{"film": "amorphous Al₂O₃", "guest": "Rb", "charge": "+1", "method": "Plane-wave PAW DFT in our DFT code, at Γ, in fixed periodic cells with one added atom of the guest. Many starts were proposed by a learned potential, and r²SCAN found every structure here, with a cutoff of 330 eV, coarse grids and a held total spin. Energies are single points at those structures, with a free spin and the program's search for lower electronic states, in r²SCAN, r²SCAN+rVV10 and PBEsol at 570 eV, and in HSE06 and DD-PBE0 at 510 eV. (The cutoffs are smooth, and the program's warnings quote their upper ends, 10% higher.) Another method may prefer another site, spin or path than r²SCAN's. DD-PBE0 is PBE0 with 1/ε∞ of exact exchange, here 0.36. A full shell with a wide gap was tested for a magnetic state only in r²SCAN. There is no spin–orbit coupling, and no thermal or zero-point term. A cell's highest filled and lowest empty Kohn–Sham levels are given where they lie at the guest, shifted for its images, which can put them outside the gap.", "cells": "The film is modelled by 6 periodic cells, with no surface, which were chosen from 8 for a low energy and a wide gap. First the learned potential PET-MAD-S 1.6 quenched them from the melt at a median rate of about 60 K/ps, with springs to keep hot anions from pairing. r²SCAN, in an earlier build of our DFT code, then aged each by keeping whichever of over 100 local disturbances lowered it, and r²SCAN+rVV10 relaxed it to zero stress. This record uses 4 of them.", "check_against_measurements": "This film and charge haven't been checked. In the method's main check, which it missed, singly charged ions' barriers in SiO₂ and As₂Se₃ were about a quarter too low. Six looser comparisons were from 56% too low to 31% too high, and four disputed or doubtful measurements were missed by factors of 2 to 9.", "known_errors": "Cells' barriers scatter by a median 21% of their mean. A missed chain leaves a barrier too high, and a missed site too low. Searched twice as hard from another seed, 11 barriers under 2.8 eV moved by a mean of 7% (37% at worst). Higher ones are usually too high: 11 moved by a mean of 12% (39% at worst), mostly downwards. The RPA, at r²SCAN's structures, differed from 113 full shells' barriers by a mean of 4%, and VASP's r²SCAN from 14 barriers by 1%. In cells four times as large, 9 barriers at charge +1 moved by a mean of 1.4%, and 3 other saddles weren't found again. Real films have rarer and deeper traps, and other defects, than a few small cells do.", "film_alone": {"atoms_in_a_cell": {"Al": 44, "O": 66}, "density_g_per_cm3": 3.18, "r²SCAN_permittivity_at_Γ_as_a_median_of_three_cells": {"static": 7.99, "optical": 2.79}, "gap_at_Γ_eV": {"r²SCAN": 4.46, "r²SCAN+rVV10": 4.38, "PBEsol": 3.7, "HSE06": 5.53, "DD-PBE0": 7.41}}, "definitions": "A cell's barrier is the highest top on the lowest chain of hops found that takes the guest from its lowest site to a site at least 10 Å away, and counts from the lowest site. The search, in r²SCAN, pulled the guest from the low sites in many directions, ran elastic bands between some of them, converged the saddles that mattered, and relaxed to both sides of each. The other methods were run only at the first site and r²SCAN's one or two highest tops, so they can miss their own highest. It's that atom's own barrier, with no field and no other defect. The charge is the whole cell's, and the barrier has no correction for its images. The film's strain energy is that of its atoms as they stand, with the guest taken away, over the untouched film. Its lasting change compares the last site with the first, each emptied and relaxed. Two of the film's atoms count as bonded up to 0.33 Å over their covalent radii's sum, unless both are Si, Ge, B or P and they share two or more N, O or C neighbours. A bond is listed as broken or made only if their distance also changes by over 0.5 Å, and a metal's contacts with metals, Si or Ge aren't listed.", "this_charge's_mean_energy_over_the_stablest_at_mid-gap_eV": {"r²SCAN": 0.0, "HSE06": 0.0}, "mean_barrier_eV": {"r²SCAN": 4.84, "r²SCAN+rVV10": 4.84, "PBEsol": 4.45, "HSE06": 4.7, "DD-PBE0": 4.7}, "methods_spread_percent_of_r²SCAN's": 8, "methods_agree_on_the_cells'_order": false, "rates": {"about": "log₁₀ of the rate a second of such a move, from each method's mean barrier, with an assumed prefactor of 10¹³ a second, no field, and the film and the charge unchanged. An error of 0.2 eV is 1.5 powers of ten at 400 °C.", "100 °C": {"r²SCAN": -52.4, "r²SCAN+rVV10": -52.4, "PBEsol": -47.1, "HSE06": -50.5, "DD-PBE0": -50.5, "r²SCAN's_slowest_and_fastest_cells": [-62.6, -41.6]}, "400 °C": {"r²SCAN": -23.2, "r²SCAN+rVV10": -23.2, "PBEsol": -20.3, "HSE06": -22.2, "DD-PBE0": -22.2, "r²SCAN's_slowest_and_fastest_cells": [-28.9, -17.2]}}, "by_cell": {"cell 1": {"search": "4 paths that a learned potential proposed, 232 pulls and 10 bands met 51 sites and 21 converged saddles, in 8,434 force calls, of which the last 4,983 gained little or nothing.", "barrier_eV": {"r²SCAN": 4.75, "r²SCAN+rVV10": 4.74, "PBEsol": 4.23, "HSE06": 4.69, "DD-PBE0": 4.87}, "r²SCAN": {"lowest_site": {"film's_bonds_changed": {"broken": {"Al–O": 1}, "made": {"Al–O": 1}}, "neighbours_Å": "O 2.55, O 2.58, O 2.60, O 2.71, O 2.77, O 2.96, O 3.20", "guest's_Bader_charge_e": 0.83, "cell's_moment_μB": 0, "film's_strain_energy_eV": 0.97, "atoms_within_3.6_Å_of_the_guest_xyz": "O 1.50 -1.95 0.69; O -2.26 -0.47 1.16; O 1.41 2.17 0.18; O 0.26 1.31 -2.36; O -2.13 0.20 -1.76; O 2.86 0.12 -0.72; Al -2.99 0.38 -0.30; Al 0.81 2.69 -1.38; Al 2.53 -1.65 -0.98; O 1.68 -0.95 -2.56; Al 3.05 1.42 0.45; Al 0.30 -3.23 1.01; Al -1.40 1.24 -2.90; O -0.61 2.92 1.73; O -0.84 3.25 -0.91; O -0.38 0.33 3.54"}, "highest_top": {"distance_from_the_lowest_site_Å": 9.4, "film's_bonds_changed_since_then": {"broken": {"Al–O": 2}, "made": {"Al–O": 5}}, "neighbours_Å": "O 2.29, O 2.44, O 2.60, O 2.71, Al 2.83, O 2.96, O 3.04, O 3.19, O 3.33", "guest's_Bader_charge_e": 0.8, "cell's_moment_μB": 0, "film's_strain_energy_eV": 4.25, "atoms_within_3.6_Å_of_the_guest_xyz": "O -1.22 1.94 -0.12; O 0.60 -2.09 -1.10; O 2.21 -0.80 1.11; O 0.92 1.40 2.13; Al 1.51 -2.31 0.62; Al -1.22 -2.02 -1.63; Al -0.30 2.54 1.35; O 0.09 -2.51 1.57; O -2.32 -0.54 -1.88; O 1.43 1.13 -2.61; O -2.01 -2.56 -0.14; Al 2.57 0.70 1.91; O -1.13 0.03 3.14; Al -1.11 2.79 -1.63; Al -0.73 -1.64 2.93; Al 2.12 -1.88 -2.09; O 3.19 -0.71 -1.34"}, "hops": [{"top_eV": 4.61, "neighbours_at_the_top_Å": "O 2.34, O 2.36, O 2.40, O 2.42, Al 2.73, O 2.78, O 2.84", "next_site_eV": 2.04, "neighbours_there_Å": "O 2.46, O 2.55, O 2.56, O 2.60, O 2.66, O 2.69, Al 2.79, O 2.80, O 2.98", "guest_moves_Å": 5.4, "film's_largest_move_Å": 0.8, "lesser_sites_passed": 1}, {"top_eV": 2.59, "neighbours_at_the_top_Å": "O 2.41, O 2.55, Al 2.61, O 2.73, O 2.74, O 2.80, O 2.83, O 2.86, O 2.88, O 2.89, Al 2.98", "next_site_eV": 1.76, "neighbours_there_Å": "O 2.51, O 2.62, O 2.64, Al 2.70, O 2.76, O 2.77, O 2.77, O 2.79, O 2.79, O 2.96, O 3.13", "guest_moves_Å": 3.6, "film's_largest_move_Å": 0.6, "lesser_sites_passed": 2}, {"top_eV": 4.64, "neighbours_at_the_top_Å": "O 2.45, O 2.52, O 2.60, O 2.60, O 2.63, Al 2.70, O 2.83, Al 2.86, Al 2.90, O 2.91, O 2.96, O 3.17", "next_site_eV": 1.67, "neighbours_there_Å": "O 2.58, O 2.69, O 2.76, O 2.80, O 2.81, O 2.83, O 2.84, O 2.98, O 3.13, O 3.18", "guest_moves_Å": 4.7, "film's_largest_move_Å": 1.5, "lesser_sites_passed": 1}, {"top_eV": 1.91, "neighbours_at_the_top_Å": "O 2.60, O 2.68, O 2.73, O 2.80, O 2.81, O 2.81, O 2.92, O 2.98, O 3.08, O 3.17", "next_site_eV": 0.66, "neighbours_there_Å": "O 2.62, O 2.64, O 2.70, O 2.81, O 2.85, Al 2.87, O 2.87, O 2.88, O 2.92, O 3.01, O 3.06", "guest_moves_Å": 0.4, "film's_largest_move_Å": 1.3, "lesser_sites_passed": 1}, {"top_eV": 0.81, "neighbours_at_the_top_Å": "O 2.62, O 2.64, O 2.69, O 2.78, O 2.82, O 2.87, Al 2.88, O 2.88, O 2.92, O 3.02, O 3.09", "next_site_eV": 0.62, "neighbours_there_Å": "O 2.62, O 2.66, O 2.70, O 2.71, O 2.82, O 2.88, O 2.88, Al 2.90, Al 2.93, O 2.94, O 3.02, O 3.06", "guest_moves_Å": 0.0, "film's_largest_move_Å": 0.8}, {"top_eV": 4.75, "neighbours_at_the_top_Å": "O 2.29, O 2.44, O 2.60, O 2.71, Al 2.83, O 2.96, O 3.04, O 3.19, O 3.33", "next_site_eV": 3.01, "neighbours_there_Å": "O 2.60, O 2.63, O 2.67, O 2.67, O 2.70, Al 2.72, O 2.73, O 2.80, O 2.81, O 2.83, Al 2.84, Al 2.94, O 3.01, O 3.37", "guest_moves_Å": 4.9, "film's_largest_move_Å": 1.6, "lesser_sites_passed": 2}], "film's_bonds_changed_at_the_end": {"broken": {"Al–O": 1}, "made": {"Al–O": 3}}, "lasting_change_in_the_film_eV": 1.73}}, "cell 2": {"search": "5 paths that a learned potential proposed, 198 pulls and 8 bands met 82 sites and 26 converged saddles, in 9,063 force calls, of which the last 4,738 gained little or nothing.", "barrier_eV": {"r²SCAN": 5.6, "r²SCAN+rVV10": 5.6, "PBEsol": 5.16, "HSE06": 5.47, "DD-PBE0": 5.52}, "r²SCAN": {"lowest_site": {"film's_bonds_changed": {"broken": {"Al–O": 3}, "made": {"Al–O": 5}}, "neighbours_Å": "O 2.71, O 2.74, O 2.75, O 2.76, O 2.80, O 2.84, O 3.12, O 3.16, O 3.21, O 3.35", "guest's_Bader_charge_e": 0.82, "cell's_moment_μB": 0, "film's_strain_energy_eV": 0.75, "atoms_within_3.6_Å_of_the_guest_xyz": "O 2.31 -1.35 0.45; O 0.47 -0.09 -2.69; O 2.27 1.52 0.35; O 1.30 0.16 2.43; O -1.69 -0.34 2.21; O -2.71 0.55 -0.65; Al -0.12 -0.59 3.05; O -0.21 -2.20 2.20; Al -0.07 -1.73 -2.60; O -1.06 2.56 -1.52; Al -0.30 1.54 -2.75; O -1.74 -1.74 -2.06; Al -3.04 0.20 1.06; Al 3.31 0.07 -0.01; Al 1.74 1.99 2.04; O 0.09 2.69 2.00; O 1.08 -2.67 -1.72; Al -2.42 2.42 -0.41; Al 1.81 -2.93 -0.21; O -2.61 1.92 1.30; Al -2.72 -0.29 -2.18; O 1.42 2.21 -2.43; O 3.11 0.00 -1.79"}, "highest_top": {"distance_from_the_lowest_site_Å": 6.6, "film's_bonds_changed_since_then": {"broken": {"Al–O": 12}, "made": {"Al–O": 9}}, "neighbours_Å": "O 2.42, O 2.42, O 2.55, O 2.66, O 2.88, O 2.92, O 3.01, O 3.42", "guest's_Bader_charge_e": 0.8, "cell's_moment_μB": 0, "film's_strain_energy_eV": 5.31, "atoms_within_3.6_Å_of_the_guest_xyz": "O -0.83 0.68 2.17; O 1.28 -1.89 0.81; O -0.18 0.73 -2.44; O -0.75 2.54 -0.19; Al 0.26 -2.83 -0.34; Al -0.71 2.32 1.53; O 0.26 -2.11 -1.94; Al 0.92 -0.65 -2.66; O -1.34 -2.55 0.44; O -2.69 0.91 -0.98; Al -0.15 2.45 -1.85; Al 0.91 -1.70 2.67; O 2.90 1.76 -0.44; Al -2.02 0.78 -2.69; O 0.82 2.48 2.39; O 2.64 -0.23 -2.36"}, "hops": [{"top_eV": 5.33, "neighbours_at_the_top_Å": "O 2.44, O 2.46, O 2.50, O 2.57, O 2.58, Al 2.58, O 2.66, Al 2.67, O 3.09, O 3.45", "next_site_eV": 4.42, "neighbours_there_Å": "O 2.36, O 2.46, O 2.57, O 2.58, O 2.64, O 2.67, O 2.92, O 3.07", "guest_moves_Å": 3.3, "film's_largest_move_Å": 1.9}, {"top_eV": 4.99, "neighbours_at_the_top_Å": "O 2.33, O 2.36, O 2.45, O 2.67, O 2.70, O 2.71, O 2.76, Al 2.86, O 3.26, O 3.27", "next_site_eV": 2.57, "neighbours_there_Å": "O 2.42, O 2.50, O 2.53, O 2.56, O 2.61, O 2.61, Al 2.61, O 2.90, O 3.09, O 3.22", "guest_moves_Å": 2.5, "film's_largest_move_Å": 2.0, "lesser_sites_passed": 2}, {"top_eV": 4.93, "neighbours_at_the_top_Å": "O 2.57, O 2.61, O 2.62, O 2.62, O 2.62, O 2.63, O 2.64, Al 2.66, O 2.71, Al 2.88, Al 2.89, O 2.91", "next_site_eV": 4.37, "neighbours_there_Å": "O 2.53, O 2.57, O 2.61, O 2.64, O 2.65, Al 2.65, O 2.67, O 2.70, O 2.73, O 3.21", "guest_moves_Å": 0.6, "film's_largest_move_Å": 1.5, "lesser_sites_passed": 1}, {"top_eV": 5.6, "neighbours_at_the_top_Å": "O 2.42, O 2.42, O 2.55, O 2.66, O 2.88, O 2.92, O 3.01, O 3.42", "next_site_eV": 4.0, "neighbours_there_Å": "O 2.48, O 2.52, O 2.56, O 2.58, O 2.72, O 2.78, O 2.94, O 3.09", "guest_moves_Å": 4.1, "film's_largest_move_Å": 1.8, "lesser_sites_passed": 4}, {"top_eV": 4.73, "neighbours_at_the_top_Å": "O 2.48, O 2.48, O 2.49, O 2.65, O 2.65, O 2.70, Al 2.76, O 2.85", "next_site_eV": 2.82, "neighbours_there_Å": "O 2.48, O 2.55, O 2.57, O 2.64, O 2.68, O 2.71, Al 2.72, Al 2.80, O 2.84, O 3.09", "guest_moves_Å": 0.8, "film's_largest_move_Å": 2.1, "lesser_sites_passed": 3}, {"top_eV": 4.91, "neighbours_at_the_top_Å": "O 2.39, O 2.51, O 2.52, O 2.60, O 2.78, Al 2.80, O 2.90, O 3.09, O 3.37", "next_site_eV": 0.63, "neighbours_there_Å": "O 2.48, O 2.48, O 2.54, O 2.67, O 2.81, Al 2.94, O 2.99, O 3.09", "guest_moves_Å": 5.8, "film's_largest_move_Å": 0.9, "lesser_sites_passed": 1}], "film's_bonds_changed_at_the_end": {"broken": {"Al–O": 5}, "made": {"Al–O": 3}}, "lasting_change_in_the_film_eV": -0.25}}, "cell 3": {"search": "4 paths that a learned potential proposed, 519 pulls and 29 bands met 128 sites and 41 converged saddles, in 18,298 force calls, of which the last 2,558 gained little or nothing.", "barrier_eV": {"r²SCAN": 4.04, "r²SCAN+rVV10": 4.06, "PBEsol": 3.78, "HSE06": 3.84, "DD-PBE0": 3.72}, "r²SCAN": {"lowest_site": {"film's_bonds_changed": {"broken": {"Al–O": 2}, "made": {"Al–O": 4}}, "neighbours_Å": "O 2.55, O 2.77, O 2.79, O 2.84, Al 2.89, O 2.91, O 2.98, O 2.99, O 3.22, O 3.29", "guest's_Bader_charge_e": 0.83, "cell's_moment_μB": 0, "film's_strain_energy_eV": 0.93, "atoms_within_3.6_Å_of_the_guest_xyz": "O 1.84 1.18 -1.31; O -1.41 2.30 0.62; O 1.91 -1.84 0.86; O -2.21 -1.61 -0.76; Al -1.44 1.33 2.12; O 0.42 -2.30 -1.74; O -1.66 -0.40 2.44; O 0.18 1.14 2.76; Al 0.92 -2.97 -0.18; Al -1.24 -1.82 -2.26; O 1.23 2.82 0.96; O -1.28 2.04 -2.24; Al -2.46 2.15 -0.91; O -0.59 -3.33 0.56; Al 2.27 2.53 -0.39; O -1.31 -0.37 -3.17; Al 2.55 0.11 -2.41"}, "highest_top": {"distance_from_the_lowest_site_Å": 5.3, "film's_bonds_changed_since_then": {"broken": {"Al–O": 6}, "made": {"Al–O": 6}}, "neighbours_Å": "O 2.29, O 2.41, O 2.72, O 2.75, O 2.85, O 2.86, O 2.93, O 3.03", "guest's_Bader_charge_e": 0.8, "cell's_moment_μB": 0, "film's_strain_energy_eV": 3.9, "atoms_within_3.6_Å_of_the_guest_xyz": "O 1.01 2.02 0.37; O -0.54 -2.27 -0.61; O -2.30 -0.68 1.28; O 0.45 -0.14 -2.71; O -0.27 0.81 2.71; Al 0.09 2.26 1.73; O 2.01 -1.84 -0.89; Al -2.05 -2.07 0.32; O -1.04 2.00 -1.87; Al 0.84 -1.80 -2.25; Al -2.02 0.76 2.12; O -1.61 2.26 1.22; Al 0.73 1.71 -2.52; Al 0.92 -3.08 -0.16; O 2.53 -0.69 2.45"}, "hops": [{"top_eV": 0.75, "neighbours_at_the_top_Å": "O 2.55, O 2.73, O 2.81, O 2.83, O 2.89, Al 2.90, O 3.02, O 3.04, O 3.22, O 3.22", "next_site_eV": 0.48, "neighbours_there_Å": "O 2.58, O 2.77, O 2.84, O 2.84, O 2.85, Al 2.91, O 3.05, O 3.06, O 3.09, O 3.09", "guest_moves_Å": 0.2, "film's_largest_move_Å": 1.7, "lesser_sites_passed": 1}, {"top_eV": 2.95, "neighbours_at_the_top_Å": "O 2.48, O 2.59, O 2.60, O 2.62, O 2.68, O 2.69, O 2.77, Al 2.79, O 2.81, Al 2.89", "next_site_eV": 2.19, "neighbours_there_Å": "O 2.55, O 2.56, O 2.56, O 2.73, O 2.84, O 2.89, O 2.93, O 2.97", "guest_moves_Å": 4.0, "film's_largest_move_Å": 1.2, "lesser_sites_passed": 2}, {"top_eV": 3.57, "neighbours_at_the_top_Å": "O 2.58, O 2.58, O 2.59, O 2.71, O 2.81, Al 2.85, O 2.89, O 2.94, O 2.99", "next_site_eV": 2.12, "neighbours_there_Å": "O 2.62, O 2.69, O 2.73, O 2.74, O 2.77, O 2.78, Al 2.86, Al 2.87, O 2.96, O 3.06, O 3.44", "guest_moves_Å": 0.5, "film's_largest_move_Å": 1.7, "lesser_sites_passed": 1}, {"top_eV": 3.42, "neighbours_at_the_top_Å": "O 2.46, O 2.56, O 2.57, O 2.58, O 2.63, Al 2.68, O 2.71, O 2.72, O 2.93", "next_site_eV": 3.13, "neighbours_there_Å": "O 2.42, O 2.50, O 2.55, O 2.60, O 2.62, Al 2.68, O 2.69, O 2.74, O 2.76, Al 2.86, O 2.89", "guest_moves_Å": 0.8, "film's_largest_move_Å": 1.6}, {"top_eV": 4.04, "neighbours_at_the_top_Å": "O 2.29, O 2.41, O 2.72, O 2.75, O 2.85, O 2.86, O 2.93, O 3.03", "next_site_eV": 1.78, "neighbours_there_Å": "O 2.49, O 2.49, O 2.62, O 2.69, Al 2.74, O 2.78, O 2.97, O 3.16, O 3.25", "guest_moves_Å": 3.3, "film's_largest_move_Å": 1.0, "lesser_sites_passed": 1}, {"top_eV": 3.21, "neighbours_at_the_top_Å": "O 2.37, O 2.46, O 2.54, O 2.71, O 2.76, O 2.90", "next_site_eV": 1.6, "neighbours_there_Å": "O 2.54, O 2.54, O 2.58, O 2.67, O 2.72, Al 2.72, O 2.76, O 2.87, O 2.95, O 3.02", "guest_moves_Å": 5.4, "film's_largest_move_Å": 1.3, "lesser_sites_passed": 2}], "film's_bonds_changed_at_the_end": {"broken": {"Al–O": 5}, "made": {"Al–O": 8}}, "lasting_change_in_the_film_eV": 0.14}}, "cell 4": {"search": "4 paths that a learned potential proposed, 225 pulls and 15 bands met 71 sites and 25 converged saddles, in 8,980 force calls, of which the last 4,938 gained little or nothing.", "barrier_eV": {"r²SCAN": 4.95, "r²SCAN+rVV10": 4.97, "PBEsol": 4.64, "HSE06": 4.79, "DD-PBE0": 4.7}, "r²SCAN": {"lowest_site": {"film's_bonds_changed": "none", "neighbours_Å": "O 2.62, O 2.68, O 2.76, O 2.84, O 2.89, O 2.98, O 3.02, O 3.03, O 3.13, O 3.13", "guest's_Bader_charge_e": 0.83, "cell's_moment_μB": 0, "film's_strain_energy_eV": 0.5, "atoms_within_3.6_Å_of_the_guest_xyz": "O -0.95 0.42 -2.41; O 0.59 2.28 1.29; O -2.05 -1.58 0.95; O 2.33 -1.42 -0.80; O -0.16 -2.21 -1.85; O 0.57 -2.78 0.91; O 2.03 -0.48 2.18; O -1.97 1.46 1.78; Al 1.15 -2.78 -0.78; Al 2.97 -0.64 0.68; O -0.80 -0.96 2.86; O 2.87 1.09 0.60; Al -2.36 -0.25 2.13; Al 1.90 1.36 2.20; Al -2.67 0.37 -1.79; Al -0.85 -2.56 1.99; Al -0.67 2.28 2.57; Al 0.58 3.48 0.05; O 2.79 0.95 -2.03"}, "highest_top": {"distance_from_the_lowest_site_Å": 7.4, "film's_bonds_changed_since_then": {"broken": {"Al–O": 3}, "made": {"Al–O": 2}}, "neighbours_Å": "O 2.43, O 2.52, O 2.53, O 2.62, Al 2.63, O 2.68, Al 2.76, O 2.79, O 2.79, Al 2.87, O 3.00", "guest's_Bader_charge_e": 0.76, "cell's_moment_μB": 0, "film's_strain_energy_eV": 3.82, "atoms_within_3.6_Å_of_the_guest_xyz": "O 0.65 -1.30 -1.95; O -1.93 -0.05 -1.62; O 0.60 1.23 2.13; O -0.82 -1.37 2.08; Al 2.13 0.55 1.44; O 1.92 -1.21 1.43; Al -1.48 1.68 -1.61; O -1.06 2.57 -0.20; O -1.25 -2.45 -0.50; Al -1.01 -1.64 -2.06; Al -0.94 0.27 2.70; O -2.26 1.10 1.63; O 2.98 0.45 -0.08; O -0.18 1.74 -2.76; Al -2.09 -2.28 1.23; Al 2.95 -1.79 0.01; Al 2.05 -0.87 -2.74"}, "hops": [{"top_eV": 0.56, "neighbours_at_the_top_Å": "O 2.64, O 2.68, O 2.90, O 2.93, O 2.95, O 3.01, O 3.03, O 3.19, O 3.27, O 3.33, O 3.37", "next_site_eV": 0.35, "neighbours_there_Å": "O 2.67, O 2.67, O 2.90, O 2.91, O 3.04, O 3.05, O 3.06, O 3.27, O 3.30, O 3.35, O 3.43", "guest_moves_Å": 0.4, "film's_largest_move_Å": 1.4, "lesser_sites_passed": 1}, {"top_eV": 3.77, "neighbours_at_the_top_Å": "O 2.44, O 2.48, O 2.58, O 2.64, O 2.65, O 2.88", "next_site_eV": 3.1, "neighbours_there_Å": "O 2.47, O 2.55, O 2.58, O 2.68, O 2.72, O 3.13, O 3.14", "guest_moves_Å": 5.3, "film's_largest_move_Å": 2.1, "lesser_sites_passed": 6}, {"top_eV": 4.05, "neighbours_at_the_top_Å": "O 2.44, O 2.53, O 2.56, O 2.63, O 2.76, Al 2.78, O 2.81, Al 2.87, O 2.98, O 3.02, Al 3.09", "next_site_eV": 3.5, "neighbours_there_Å": "O 2.44, O 2.50, O 2.61, Al 2.65, O 2.66, Al 2.73, O 2.79, O 2.83, O 2.94, O 3.02, O 3.31", "guest_moves_Å": 2.5, "film's_largest_move_Å": 1.8, "lesser_sites_passed": 1}, {"top_eV": 4.95, "neighbours_at_the_top_Å": "O 2.43, O 2.52, O 2.53, O 2.62, Al 2.63, O 2.68, Al 2.76, O 2.79, O 2.79, Al 2.87, O 3.00", "next_site_eV": 4.37, "neighbours_there_Å": "O 2.41, O 2.42, O 2.47, O 2.54, O 2.54, O 2.80, O 2.90, O 3.32", "guest_moves_Å": 2.6, "film's_largest_move_Å": 1.7, "lesser_sites_passed": 3}, {"top_eV": 4.84, "neighbours_at_the_top_Å": "O 2.32, O 2.39, O 2.47, Al 2.69, O 2.77, O 2.79, O 2.88, O 2.88, O 2.90, O 3.27", "next_site_eV": 3.37, "neighbours_there_Å": "O 2.37, O 2.45, O 2.46, O 2.66, O 2.70, O 2.85, O 2.92, Al 2.94, O 2.96, O 3.05", "guest_moves_Å": 3.7, "film's_largest_move_Å": 1.0}, {"top_eV": 4.04, "neighbours_at_the_top_Å": "O 2.39, O 2.45, O 2.48, O 2.68, O 2.69, O 2.71, Al 2.76, O 2.95, O 2.99, O 3.18", "next_site_eV": 2.78, "neighbours_there_Å": "O 2.35, O 2.43, O 2.65, O 2.69, O 2.82, Al 2.89, O 3.00, O 3.04, O 3.11, O 3.38", "guest_moves_Å": 1.9, "film's_largest_move_Å": 1.4}], "film's_bonds_changed_at_the_end": {"broken": {"Al–O": 4}, "made": {"Al–O": 5}}, "lasting_change_in_the_film_eV": 0.73}}}, "doubts": ["Some of these results are doubtful; see the notes after them."], "notes_on_the_results": {"doubts": ["In cell 1 the guest leaves the film damaged, so a lower way probably exists, which may be a collective one.", "In cell 2 the guest leaves the film damaged, so a lower way probably exists, which may be a collective one.", "In the single step over the highest top in cell 4, one of the film's atoms moves 1.3 Å, and the guest only 0.2 Å. That may be what frees the guest, or a lower chain may avoid it."]}, "run_times": ["further relaxations at one charge, in r²SCAN at the searches' cutoff, in our DFT code, 4 runs (111 atoms): 493 to 1,126 s each on 8 vCPUs (AMD EPYC 9755, Intel Xeon).", "a stretch of the search for hops, in r²SCAN at the searches' cutoff, in our DFT code, 10 runs (111 atoms): 376 to 8,152 s each on 16 vCPUs (AMD EPYC, Intel Xeon, Intel Xeon 6975P-C, Intel Xeon Platinum 8488C).", "searches for saddles and their ends with a learned potential, and not DFT, 8 runs (111 atoms): 704 to 942 s each on one shared H100.", "saddles from proposed paths, in r²SCAN at the searches' cutoff, in our DFT code, 4 runs (111 atoms): 1,184 to 5,022 s each on 8 vCPUs (Intel Xeon).", "single points in r²SCAN, with the search for lower states, in our DFT code, 16 runs (110 to 111 atoms): 44 to 319 s each on 8 vCPUs (AMD EPYC, AMD EPYC 9755, Intel Xeon, Intel Xeon Platinum 8375C).", "single points in r²SCAN, then r²SCAN+rVV10, then PBEsol, with the search for lower states, in our DFT code, 10 runs (111 atoms): 49 to 102 s each on 8 vCPUs (AMD EPYC, AMD EPYC 9755, Intel Xeon).", "single points in HSE06, then DD-PBE0, with the search for lower states, in our DFT code, 10 runs (111 atoms): 13 to 23 s each on one H100.", "relaxations of the film with the guest taken out, in r²SCAN at the searches' cutoff, in our DFT code, 4 runs (110 atoms): 137 to 712 s each on 4 vCPUs (AMD EPYC 9755, Intel Xeon).", "bands that could complete a lower chain, in r²SCAN at the searches' cutoff, in our DFT code, 3 runs (111 atoms): 26 to 35 s each on one H100.", "a stretch of the search for hops, in r²SCAN at the searches' cutoff, in our DFT code (111 atoms): 600 s on one H100."]}